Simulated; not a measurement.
{"formula": "K2NaBiBr6", "space_group": "P2_1/c", "property": "Bader charges", "method": {"name": "r²SCAN+rVV10, with Bader's analysis of the density", "program": "our DFT code", "known_error": "In our tests on over 100 crystals, our DFT code's and VASP's mean charges of an element differed by 0.01 e in the median, and by about 0.3 e at most, in perchlorates, where our DFT code's match a calculation with all the electrons."}, "notes": ["A Bader charge is not an oxidation state: in a salt it's usually smaller, and in an alloy it also counts how the atoms share the space.", "Our own script averages the atoms' charges, and gives any maximum of the density on a bond between two like atoms of a non-metal or metalloid to those atoms.", "The values leave out spin–orbit coupling.", "The remaining notes are on the crystal's structure and ground state.", "Without spin–orbit coupling, the gap in r²SCAN+rVV10 of a compound of Pb, Bi or Po can be far wider than the real one, as it is in PbTe and Bi₂Te₃.", "With spin–orbit coupling a gap in r²SCAN+rVV10 is usually too narrow, so it needn't be nearer the real one than the gap without."], "structure": {"cell": {"a": 7.415, "b": 8.083, "c": 13.059, "beta": 123.66}, "sites": [["K", "4e", 0.2111, 0.094, 0.7483], ["Na", "2a", 0, 0, 0], ["Bi", "2d", 0.5, 0, 0.5], ["Br", "4e", 0.1252, 0.185, 0.4431], ["Br", "4e", 0.267, 0.6943, 0.4428], ["Br", "4e", 0.3714, 0.0309, 0.2504]], "relaxed_in": "r²SCAN+rVV10", "starting_structure": "a calculated one from the Alexandria database"}, "values": {"mean_charges_e": {"K": 0.86, "Na": 0.87, "Bi": 1.54, "Br": -0.69}, "mean_basin_volumes_Å3": {"K": 21.9, "Na": 9.5, "Bi": 21.7, "Br": 41.8}}, "ground_state": {"method": "r²SCAN+rVV10", "program": "our DFT code", "energy_above_hull_meV_per_atom": 12, "magnetic_order": "none"}, "notes_on_the_results": {"notes": ["The remaining notes are on the crystal's structure and ground state.", "An estimate puts this formula's other structure higher. It rests on a stored DFT result in our DFT code's r²SCAN, shifted by a fit to the scale of our DFT code's r²SCAN+rVV10. Only the shift depends on a structure that a learned potential relaxed."]}, "run_times": {"this_property": ["Our DFT code, r²SCAN+rVV10 single point with Bader charges (20 atoms, 75 k-points): 29 s on 16 vCPUs (Intel Xeon)."]}}